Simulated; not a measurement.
{"property": "migration barrier of a dopant or an impurity", "host": "W", "host_structure": "bcc", "guest": "F", "defect": "interstitial F", "definition": "The highest point of the lowest path that was found on which the guest can travel without end in at least one direction, counted from the defect's lowest form (a form is a relaxed local minimum). As for diffusion in equilibrium, the path needn't pass through that form, though a guest that starts there has to get out of it first. The guest may take a host atom's site while that atom stays beside it (within 3.3 Å for the lowest form, unless the path has a lower one, and about 4.7 Å on the way). It leaves out the energy to form the defect, and any trapping at others.", "method": "Plane-wave PAW DFT in our DFT code, on the host's r²SCAN lattice, with the supercell fixed and all atoms free. Forms were relaxed from many starts and joined by climbing-image elastic bands, in r²SCAN at 420 eV, in 128 sites with 2×2×2 k-points. In all it took 20 relaxations and 15 bands in r²SCAN. r²SCAN's barrier is from single points on the deciding structures, at 520 eV with 4×4×4 k-points. It has no spin polarisation. There is no zero-point, thermal, spin–orbit or added dispersion term.", "known_errors": "r²SCAN missed 13 measured barriers of H, C, N and O in elemental metals by 0.18 eV on average (at worst 0.60 too high). No compound was checked. The search can miss a lower form or path. A second one, with other random starts and twice the effort, moved 3 of 97 barriers by over 0.1 eV. VASP, on the same structures, came within 0.02 eV of 18 r²SCAN barriers of closed-shell defects in hosts with a gap, on average, and 0.11 at worst.", "migration_barrier_eV": {"r2SCAN": 0.36}, "r2SCAN_barrier_is_for_travel": "in all three dimensions", "directions": {"about": "These are r²SCAN's as relaxed, and those by extent count from form A. Directions and planes are in the conventional cell, and stand for their equivalents, which together may span more dimensions than one path does. All but the lowest had a lighter search, and so are upper bounds.", "r2SCAN_barriers_by_extent_of_travel_eV": {"in all three dimensions": 0.35}}, "path": {"about": "Structures and energies here are r²SCAN's as relaxed, before the final single points, and energies count from form A. A letter stands for all of a form's copies by symmetry, and a hop may be taken either way. Up to five of the lowest forms are listed, with those on the path. Other atoms than those named may lie well off their sites.", "forms": {"A": {"r2SCAN_energy_eV": 0.0, "is": "F between the sites. Nearest to the guest are 4 W at 2.01 Å."}}, "hops": [{"hop": 1, "between": ["A", "A"], "largest_moves": "F by 1.1 Å", "r2SCAN_energies_along_it_eV": [0.0, 0.15, 0.35, 0.15, 0.0], "is_the_highest": true}], "a_sequence_of_hops_that_repeats": [1], "at_the_highest_saddle": "Nearest to the guest are 3 W at 1.97 to 2.03 Å and 2 W at 2.37 Å."}, "r2SCAN_as_relaxed_by_sites_in_the_supercell_eV": {"128": 0.35}, "structures": {"about": "The cells are the host's r²SCAN ones. The atoms are those within 4.5 Å of the guest, in Å from it, as r²SCAN relaxed them. The saddle needn't lie beside the lowest form.", "space_group": "Im-3m (229)", "conventional_cell_ang": [[3.169, 0.0, 0.0], [0.0, 3.169, 0.0], [0.0, 0.0, 3.169]], "supercell_ang": [[0.0, 12.676, 0.0], [12.676, 0.0, 0.0], [0.0, 0.0, -12.676]], "lowest_form": ["F 0.00 0.00 0.00", "W 1.80 0.00 0.90", "W 0.00 1.80 -0.90", "W -1.80 0.00 0.90", "W 0.00 -1.81 -0.89", "W 1.60 0.00 -2.42", "W 0.00 1.60 2.42", "W -1.61 0.00 -2.42", "W 0.00 -1.61 2.42", "W 3.17 1.59 -0.80", "W 1.59 3.17 0.80", "W 3.17 -1.59 -0.80", "W -1.59 3.17 0.80", "W -3.18 1.59 -0.80", "W 1.59 -3.18 0.80", "W -3.18 -1.59 -0.80", "W -1.59 -3.18 0.80", "W 0.00 1.59 -3.98", "W 1.59 0.00 3.99", "W 0.00 -1.59 -3.98", "W -1.59 0.00 3.98", "W 1.59 3.20 -2.40", "W 3.20 1.59 2.40", "W -1.60 3.20 -2.40", "W 1.59 -3.20 -2.40", "W 3.20 -1.60 2.40", "W -3.20 1.59 2.40", "W -1.60 -3.20 -2.40", "W -3.20 -1.60 2.40"], "highest_saddle": ["F 0.00 0.00 0.00", "W -0.41 1.88 -0.41", "W -0.41 -1.88 -0.41", "W 1.44 0.00 1.44", "W -2.00 0.00 1.27", "W 1.27 0.00 -2.00", "W -1.99 0.00 -1.99", "W 2.83 1.59 -0.35", "W -0.35 1.59 2.83", "W -0.35 -1.59 2.83", "W 2.83 -1.59 -0.35", "W 1.25 3.18 1.25", "W 1.25 -3.18 1.25", "W -3.53 1.59 -0.36", "W -0.36 1.59 -3.53", "W -3.53 -1.59 -0.36", "W -0.36 -1.59 -3.53", "W -1.95 3.20 1.24", "W 1.24 3.20 -1.95", "W -1.95 -3.20 1.24", "W 1.24 -3.20 -1.95", "W -1.96 3.22 -1.96", "W -1.96 -3.22 -1.96", "W 2.86 1.60 2.86", "W 2.86 -1.61 2.86"]}, "warnings_in_any_run_including_those_set_aside": {"cutoff_below_recommended": "The cutoff of 420 eV is below the recommended 500 eV."}, "run_times": ["a stretch of the search, which is many r²SCAN relaxations and elastic bands, in our DFT code, 3 runs (129 atoms): 513 to 6,279 s each on 32 vCPUs (AMD EPYC).", "r²SCAN single point, at the higher cutoff and on the finer mesh, in our DFT code, 2 runs (129 atoms): 350 to 813 s each on 16 vCPUs (AMD EPYC, Intel Xeon).", "r²SCAN single point, at the higher cutoff and on the finer mesh, in our DFT code, 2 runs (129 atoms): 431 to 473 s each on 32 vCPUs (AMD EPYC)."]}